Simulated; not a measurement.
{"step": "AlH2(N(CH3)2)* → AlH2* + N(CH3)2*", "face": "Al₃Ta(110)", "about": "Part of a network of reactions for the thermal atomic layer deposition of Al3Ta on itself. The slab was cut from the crystal at rev-vdW-DF2's lattice (a = 3.846, c = 8.550 Å), and is 8.1 Å thick, with its lowest 57% of atoms held and Al outermost. In rev-vdW-DF2 it had the lowest surface energy of 23 endings of 9 low-index faces that aren't polar, each in its smallest cell, at chemical potentials midway between those of the film's equilibria with its two neighbouring solids. In rev-vdW-DF2's tests of this slab with Cl, CO and an adatom, a finer k-mesh than the energies' moved an energy of adsorption by up to 0.01 eV (0.7%), a wider cell (where the site was the same) by 0.01 eV (0.6%), and more held layers by 0.04 eV (2.3%), where the percentages are of those energies' mean size.", "method": "Plane-wave PAW DFT in our DFT code. rev-vdW-DF2 made the structures and vibrations, from starts that learned potentials proposed, and r²SCAN+rVV10, optB88-vdW and RPBE are single points on those structures. optB88-vdW is close kin to rev-vdW-DF2, so their agreement shows little, and RPBE has no dispersion, so it binds large fragments too weakly. A star marks what is adsorbed. Each fragment is alone in its cell on a clean face, where a film that grows is crowded and rough. Energies are electronic, with no zero-point energy unless they say so. The slab is Al66Ta18, with its lowest 48 atoms held, in a cell of 1.40 nm² by 25 Å, with a dipole correction. Its k-mesh is 2×2 shifted for structures and 3×3 for energies, which are extrapolated from a Gaussian smearing of 0.2 eV. Each energy had a search for lower electronic states. rev-vdW-DF2's also tested for a magnet, and the other methods have spin only where it found one. Wavenumbers are with the slab held still, so by the reduced mass the stretch of a bond to one of its atoms is too low, by up to about half where that atom is much the lighter. Reactants and products are each at their lowest found, and apart, from runs that aren't among those timed here. Free molecules and solids were relaxed in rev-vdW-DF2 too, in cells and meshes of their own, and each method has one cutoff for them and the slab. Atoms count as bonded within 1.22 times the sum of their covalent radii plus 0.1 Å, and hollows of different stacking aren't told apart.", "search": "The learned potential PET-MAD began 18 scans and 40 guesses with the bonds half made, and refined the lowest, which it also tried at 24 other places. Another learned potential climbed from 32 copies of the lowest tops. DFT tried 1 of the lowest paths, and a lower one may exist. Moves between sites and conformers are taken to be faster than the step. One calculator jumped between all these structures, which is the likely cause of any warning on its trajectory's energy.", "known_errors": ["Against 15 barriers of small molecules on Ru, Rh, Ir and NiAl, derived from measurements (three are those of functionals that match molecular beams, one of them RPBE), the mean absolute error was 0.41 eV (46% of the mean size) in rev-vdW-DF2, 0.50 (55%) in r²SCAN+rVV10, 0.35 (39%) in optB88-vdW and 0.16 (18%) in RPBE. On average rev-vdW-DF2 put the 7 from the gas 0.56 eV (77%) too low, the 5 splittings on the surface 0.29 eV (31%) too low and the 3 recombinations 0.28 eV (22%) too high. In rev-vdW-DF2, 29 differences between them of over 0.2 eV (0.87 on average) were 58% off, and 86% had the right sign. So rev-vdW-DF2 missed our pass mark (0.2 eV and 25%, with differences under 50% off and 85% right in sign). RPBE met it. Trends between faces are barely tested. No measured case had a halogen, a precursor or a large ligand, or was on Mo or a silicide.", "In all 26 whole reactions that were checked against tabulated enthalpies (of metal halides, carbonyls and RuO₄), all four methods put the way from the gaseous precursor to the film too far uphill, by a mean 1.6 to 1.9 eV a molecule (47% to 57% of the mean size). Their spread doesn't show this error, and how it's shared among the steps is unknown.", "A random 162 steps were searched again on PET-MAD alone, about three times as hard and from another seed. In rev-vdW-DF2 its top was over 0.1 eV lower (about 14% of a typical barrier) in 24, and that much higher in 11. Only 10 of the lower ones were converged saddles that lead to the products, and those were at most 0.5 eV lower.", "As a test of the program alone, VASP made r²SCAN+rVV10 single points on the same structures for 1099 steps of smaller fragments without spin. Its barriers differed from our DFT code's by a mean 0.004 eV (0.6% of their mean size), and by at most 0.03."], "outcome": "The top is a saddle that was converged on DFT's forces, with a negative curvature along its mode. DFT relaxations from its two sides gave the structures before and after it. Those could stop at 0.05 eV/Å, so either may be a shelf and no true minimum.", "top_above_the_reactants_eV": {"rev-vdW-DF2": 0.98, "r²SCAN+rVV10": 1.07, "optB88-vdW": 1.0, "RPBE": 0.93, "range": "0.14 eV, 14% of their mean size (0.09 eV without RPBE)"}, "top_above_the_free_molecule_eV": {"rev-vdW-DF2": -1.48, "r²SCAN+rVV10": -1.67, "optB88-vdW": -1.43, "RPBE": -0.64, "range": "1.03 eV, 79% of their mean size (0.24 eV without RPBE)", "signs": "agree"}, "reaction_energy_eV": {"rev-vdW-DF2": 0.56, "r²SCAN+rVV10": 0.64, "optB88-vdW": 0.59, "RPBE": 0.48, "range": "0.16 eV, 28% of their mean size (0.08 eV without RPBE)", "signs": "agree"}, "rates": {"about": "By transition-state theory, at kT/h over the highest in free energy of the top and the two sides, with no tunnelling, diffusion or count of equivalent paths. Where two fragments meet, a constant is per site, and is to be multiplied by both coverages. The adsorbate's atoms vibrate harmonically on a rigid slab, with imaginary modes and those under 50 cm⁻¹ raised to that, which understates the entropy of what is loosely bound.", "°C": [200, 300, 400], "forward": {"rev-vdW-DF2_zero_point_change_to_the_top_eV": -0.06, "rev-vdW-DF2_prefactor_over_the_top_at_300_°C_per_s": "1.3e+13", "log10_rate_constant_per_s": {"rev-vdW-DF2": [3.2, 5.0, 6.2], "r²SCAN+rVV10": [2.2, 4.2, 5.6], "optB88-vdW": [3.0, 4.8, 6.1], "RPBE": [3.7, 5.4, 6.6], "range": [1.5, 1.2, 1.0], "range_without_RPBE": [1.0, 0.8, 0.6]}}, "backward": {"rev-vdW-DF2_zero_point_change_to_the_top_eV": -0.02, "rev-vdW-DF2_prefactor_over_the_top_at_300_°C_per_s": "4.9e+12", "log10_rate_constant_per_s": {"rev-vdW-DF2": [8.4, 9.1, 9.7], "r²SCAN+rVV10": [8.3, 9.1, 9.6], "optB88-vdW": [8.4, 9.2, 9.7], "RPBE": [8.1, 8.9, 9.5], "range": [0.3, 0.3, 0.2], "range_without_RPBE": [0.1, 0.1, 0.1]}}, "from_the_gas": {"about": "Of an ideal gas that is trapped at every collision, and then either leaves or takes this step, on 15 sites a nm².", "collisions_per_site_and_s_at_10_Pa": [9400.0, 8600.0, 7900.0], "log10_chance_per_collision": {"rev-vdW-DF2": [0.0, 0.0, 0.0], "r²SCAN+rVV10": [0.0, 0.0, 0.0], "optB88-vdW": [0.0, 0.0, 0.0], "RPBE": [0.0, -0.2, -0.5], "range": [0.0, 0.2, 0.5], "range_without_RPBE": [0.0, 0.0, 0.0]}}}, "in_rev-vdW-DF2": {"apart": {"AlH2(N(CH3)2)*": "Al to 2 Al and 1 Ta; N to 1 Al; H to 1 Al", "AlH2*": "Al to 3 Al and 1 Ta; H to 1 Al", "N(CH3)2*": "N to 2 Al"}, "along_the_path": {"before": {"eV_against_the_top_on_the_structures_mesh": -0.98, "parting_Al1–N6_Å": 1.98, "bonded": "Al to 2 Al and 1 Ta; N to 1 Al; H to 1 Al"}, "top": {"eV_against_the_top_on_the_structures_mesh": 0.0, "parting_Al1–N6_Å": 2.89, "bonded": "Al to 3 Al and 1 Ta; N to 1 Al; H to 1 Al"}, "after": {"eV_against_the_top_on_the_structures_mesh": -0.41, "parting_Al1–N6_Å": 3.75, "bonded": "Al to 3 Al and 1 Ta; N to 2 Al; H to 1 Al"}}, "at_the_top": {"bonds_to_the_slab_Å": {"Al1–Al(s)": [2.62, 2.8, 3.09], "Al1–Ta(s)": [2.67], "N6–Al(s)": [1.92], "H11–Al(s)": [1.74]}, "own_bonds_Å": {"C2–N6": 1.46, "N6–C7": 1.47, "Al1–H11": 1.81, "Al1–H12": 1.59}, "bader_charge_e": -1.13, "bader_charges_e": {"Al1": 1.22, "C2": 0.31, "N6": -1.4, "C7": 0.31}, "work_function_eV": {"clean": 4.01, "with_it": 3.94}, "d_band_centre_of_the_bonded_atoms_when_clean_eV": 0.47, "largest_move_of_a_slab_atom_Å": 0.16, "wavenumbers_cm-1": "183i 82 104 130 171 201 228 235 255 270 291 414 461 480 537 907 1030 1070 1109 1115 1124 1213 1341 1385 1405 1413 1427 1437 1455 1838 2871 2876 2917 2925 2963 2982", "structure_Å": "Al1 0.00 0.00 1.42; C2 2.91 -0.38 2.58; H3 3.96 -0.54 2.89; H4 2.89 0.50 1.92; H5 2.32 -0.16 3.48; N6 2.39 -1.56 1.87; C7 2.35 -2.71 2.78; H8 3.34 -2.91 3.23; H9 2.05 -3.62 2.23; H10 1.62 -2.55 3.60; H11 -0.97 -1.49 1.77; H12 0.07 0.57 2.90; Ta(s) 0.24 0.31 -1.23; Al(s) 1.68 -1.81 0.11; Al(s) -1.14 2.48 -0.02; Al(s) -1.21 -1.91 0.10"}}, "notes": ["No barrier was sought between the gas and its adsorbed state."], "run_times": ["a search for a fragment's poses with the learned potential PET-MAD (96 atoms): 473 s on 16 vCPUs (AMD EPYC).", "a search for a step's saddles with the learned potential PET-MAD (96 atoms): 1,351 s on 16 vCPUs (Intel Xeon).", "rev-vdW-DF2 search for a saddle and its ends in our DFT code, with the learned potential PET-MAD choosing the steps (96 atoms): 475 s on 16 vCPUs (Intel Xeon).", "rev-vdW-DF2 relaxation of a slab in our DFT code (84 atoms): 35 s on 16 vCPUs (AMD EPYC).", "rev-vdW-DF2 single point on a slab in our DFT code, with a search for lower electronic states, 3 runs (84 to 96 atoms): 18 to 384 s each on 16 vCPUs (AMD EPYC, Intel Xeon).", "r²SCAN+rVV10 single point on a slab in our DFT code, with a search for lower electronic states, 2 runs (84 to 96 atoms): 126 to 698 s each on 16 vCPUs (AMD EPYC, Intel Xeon).", "optB88-vdW single point on a slab in our DFT code, with a search for lower electronic states, 2 runs (84 to 96 atoms): 29 to 126 s each on 16 vCPUs (AMD EPYC, Intel Xeon).", "RPBE single point on a slab in our DFT code, with a search for lower electronic states, 2 runs (84 to 96 atoms): 28 to 60 s each on 16 vCPUs (AMD EPYC, Intel Xeon).", "searches for saddles and their ends with a learned potential, and not DFT (96 atoms): 15 s on one shared H100.", "rev-vdW-DF2 force constants of an adsorbate by finite differences in our DFT code, 2 runs (96 atoms): 586 to 1,154 s each on 16 vCPUs (AMD EPYC, Intel Xeon)."]}